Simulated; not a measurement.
{"formula": "Tl2NiInF6", "space_group": "Fm-3m", "property": "magnetic ground state among collinear orders", "method": {"name": "r²SCAN+U (U = 2.4 eV on Ni)", "program": "dft", "known_error": "On oxides and halides with a U in our tests, it told rightly whether a magnet has a net moment or is an antiferromagnet in 158 of 184, missed measured ordered moments by 0.3 μB on average, and gave an order to 10 of 11 that really have none. Its competing phases and elements may have used any of our builds. Put on one zero, their energies agreed within 0.13 meV per atom in nine of ten, but about one magnetic run in fifty ended in another state."}, "notes": ["The moments are spins alone, and a site's is that within a sphere whose radius is about 0.4 of its atom's shortest bond.", "The values with spin–orbit coupling rest on a further run, with no atom moved and the spins started along c. All the others leave it out.", "In our tests on five chlorides and bromides, the gap in r²SCAN with a U was up to 1.5 eV too narrow. We have tested no fluoride, whose gap may be several eV too narrow."], "caution": "Some of these results are doubtful; see the notes after them.", "values": {"magnetic_order": "ferromagnetic", "kind_of_order_is_decided_in_this_method": true, "net_moment_μB_per_formula_unit": 1.0, "magnetisation_T": 0.074, "site_moments_μB": {"Ni": 1.66, "In": -0.16}, "with_spin_orbit": {"sizes_of_spin_moments_μB": {"Ni": 1.67, "In": 0.16}, "net_spin_moment_μB_per_formula_unit": 1.0}, "without_it_on_the_same_k_points": {"sizes_of_spin_moments_μB": {"Ni": 1.66, "In": 0.16}, "net_spin_moment_μB_per_formula_unit": 1.0}, "list_of_orders": [{"order": "parallel spins", "energy_meV_per_magnetic_atom": 0}, {"order": "spins opposed in 2/3 of the Ni–Ni pairs at 6.05 Å", "energy_meV_per_magnetic_atom": 94}, {"order": "spins opposed in 1/4 of the Ni–Ni pairs at 6.05 Å", "energy_meV_per_magnetic_atom": 107}, {"order": "spins opposed in half of the Ni–Ni pairs at 6.05 Å", "energy_meV_per_magnetic_atom": 157}]}, "structure": {"cell": {"a": 8.562}, "sites": [["Tl", "8c", 0.25, 0.25, 0.25], ["Ni", "4a", 0, 0, 0], ["In", "4b", 0.5, 0.5, 0.5], ["F", "24e", 0.2362, 0, 0]], "relaxed_in": "r²SCAN+U (U = 2.4 eV on Ni)", "starting_structure": "a calculated one from the Alexandria database"}, "ground_state": {"method": "r²SCAN+U", "program": "dft", "energy_above_hull_meV_per_atom": 129}, "notes_on_the_results": {"notes": ["By their coarse meshes of k-points, the list's energies can be several meV off.", "The lowest calculated mixture of competing phases rests on the fitted energy of Ni, with which that metal's compounds are usually off by 0.1 eV for each of its atoms, and seldom by over 0.3. Alloys and other metal-rich compounds of Ni are left out in r²SCAN+U, and one of them might lower the mixture.", "This is the lowest state found from five collinear starts. The list's distances and energies, per Ni, are from rougher runs with fewer k-points, on the structure relaxed from parallel spins. With the two compared states relaxed and with the full k-points, the best other state lies 92 meV per Ni higher. The list leaves out the state without moments, which lies at +2090. In the list, the states at +107 and +157 are metals.", "The electrons with a U may settle in several states, and this is the lowest that a search found in this cell."]}}